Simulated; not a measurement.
{"formula": "Ga2Ti7O6", "space_group": "C2/m", "property": "a calculation that gave no result", "of": {"calculation": "a search for hops corrected by DFT", "settings": {"ion": "O", "by": "vacancy", "directions": 1}}, "method": {"name": "a search for hops corrected by DFT, for the crystal as relaxed in r²SCAN", "program": "UPET 0.3.1, and the DFT code"}, "structure": {"cell": {"a": 17.243, "b": 2.964, "c": 7.213, "beta": 105.86}, "sites": [["Ga", "4i", 0.0619, 0, 0.6874], ["Ti", "2a", 0, 0, 0], ["Ti", "4i", 0.2101, 0, 0.6541], ["Ti", "4i", 0.3385, 0, 0.0394], ["Ti", "4i", 0.4259, 0, 0.6194], ["O", "4i", 0.2343, 0, 0.1475], ["O", "4i", 0.3108, 0, 0.5414], ["O", "4i", 0.4193, 0, 0.8831]], "relaxed_in": "r²SCAN", "starting_structure": "a calculated one from the Open Quantum Materials Database"}, "ground_state": {"method": "r²SCAN", "program": "dft", "energy_above_hull_meV_per_atom": 0, "magnetic_order": "none"}, "notes_on_the_results": {"notes": ["No barrier is given for O by vacancies, since DFT didn't settle the saddle in 10 steps from the learned potential's structure. The search ran in the learned potential PET-MAD, in a supercell of 90 atoms that repeats every 8.9 Å, with the crystal's lattice held. The vacancy is neutral, since the crystal is a metal. As the potential relaxes it in this supercell, without DFT, the vacancy is lowest at O2. It is 0.35 eV higher at O3 and 0.55 eV higher at O1. Energies are counted from the vacancy's lowest form, and the potential's values, in the same supercell, are in brackets. Those values and all of the potential's other figures below come from structures that the potential relaxed and DFT didn't. The vacancy's hop calculated in r²SCAN is one from O2 to O2, of 2.96 Å along b, with its saddle at 3.16 eV (1.34). DFT's steps broke off before they had settled the saddle at 3.16 eV, so that energy is only the last step's, and is no result. The potential's own energies, on structures that it relaxed and DFT didn't, give 1.34 eV in this supercell. Taken as they stand, DFT's give a path along b at 3.16 eV. That figure comes from a run that broke down, so it is no result. In the supercell the potential has 1.34 eV for the saddle that limits its own easiest path, and on the same structures, with no atom moved, a second potential, PET-OMat, has 1.17 eV."]}, "run_times": {"this_calculation": ["The learned potential PET-MAD, relaxations and nudged elastic bands for a vacancy's hops, then single points of the smaller cell in PET-OMat (89 atoms, at least 9 paths, minima and saddles relaxed again with 269 atoms): 15 min on 16 vCPUs (AMD EPYC).", "The learned potential PET-MAD, finite-difference Hessian to precondition DFT's steps, 2 runs (89 atoms): 79 to 84 s each on 4 vCPUs (AMD EPYC).", "r²SCAN single point, 13 runs (89 atoms, 64 k-points): 2.1 to 5.5 min each on 16 vCPUs (AMD EPYC), summing to 45 min.", "Together these used 16 vCPU-hours."]}}